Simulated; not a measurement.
{"material": "AlN with In on 8.33% of the cation sites, as a (0001) film at -1% biaxial strain", "wanted": "its permittivity, stiffness and piezoelectric constants", "series": ["AlN with 4 X on cation sites, in a cell of 48 formula units, as a film at -1% strain: the element X changes", "AlN with 4 In on cation sites, in a cell of 48 formula units, as a film: the strain changes", "AlN with n In on cation sites, in a cell of 48 formula units, as a film at -1% strain: the number n changes"], "method": "Plane-wave PAW DFT in our DFT code, at 0 K, in a neutral periodic cell of 48 formula units, Al44In4N48, with a smooth cutoff centred at 570 eV (510 in HSE06). Structures were searched with the learned potential PET-MAD, and relaxed on the forces of r²SCAN+rVV10. The cations are in one fixed quasi-random arrangement. The film is a bulk cell with no surfaces, whose plane is held at this strain from the same composition's stress-free wurtzite phase (positive is tensile). Its height is free. Values in r²SCAN, PBEsol and LDA are each relaxed again in that functional, on its own lattice. Gaps are between the last filled and the first empty level on four k-points that include Γ, after a search for lower electronic states, and HSE06's are on the r²SCAN+rVV10 structures. Optical permittivities and Born charges are by perturbation theory, on k-points that our DFT code refines. The ions' harmonic response, the stiffness and the Berry phases are by finite differences on the k-point (¼, ¼, ¼).", "definitions": "Permittivities are relative and at fixed strain, stiffnesses are at fixed field, and piezoelectric constants are the proper ones. All are those of one domain, with no part from moving walls, hopping defects or a change of phase. Axis 3 is c, from a cation to the anion that it bonds along c, and the tensors are averaged about it. d33f = e33/C33 and e31f = e31 − e33·C13/C33 are a clamped film's, kt² = e33²/(e33² + ε₀·ε33·C33), and the sound speed is the longitudinal one at open circuit. Stiffnesses are the slopes of the stress in the strained state, and C13 is that of σ3. The effective polar frequency is that at which one vibration with all the Born charges' strength would give the ions' part of the permittivity. The shifts are means along axis 3, for a field or a strain along it, and linearity is tested only there. Coordinations are Hoppe's effective ones.", "known_errors": ["Mean errors of r²SCAN+rVV10 against measurements at room temperature, with marks that were set beforehand: undoped wurtzites' stiffness, 5% on 15 values (mark 10%); undoped wurtzites' piezoelectric constants, 17% on 6 values (mark 20%); undoped wurtzites' static permittivity, 8% on 5 values (mark 15%); AlScN's stiffness, 5% on 14 values (mark 10%) and 8% on 6 changes with doping (mark 50%); AlScN's piezoelectric constants e, 10% on 11 values (mark 20%) and 22% on 2 changes with doping (mark 50%); AlScN's piezoelectric constants d, 13% on 7 values (mark 30%); d33 in wurtzite alloys other than AlScN, 57% on 4 values (mark 30%), which misses; their gain in d33, 37% on 6 changes with doping (mark 50%); AlN alloys' coupling, 36% on 7 values (mark 30%) and 65% on 2 changes with doping (mark 50%), which misses; AlN alloys' sound speed, 6% on 5 values (mark 7%) and 20% on 3 changes with doping (mark 50%); AlN alloys' static permittivity, 19% on 8 values (mark 20%); wurtzites' optical permittivity, 12% on 11 values (mark 10%) and 37% on 5 changes with doping (mark 50%), which misses.", "For AlN and its alloys alone, the sizes were off by these amounts: static permittivity −35 to +15% (9 values); constants e −13 to +24% (14 values); constants d −22 to +28% (9 values); coupling −4 to +94% (7 values); stiffness −16 to +14% (19 values); optical permittivity −6 to −3% (3 values).", "Most alloys' measured values are films' or resonators', and laboratories differ by up to about half, so that error may not all be the method's. Strained films, GaN's piezoelectric constants and hosts other than AlN, GaN and ZnO weren't checked against measurements.", "Against denser k-meshes, in three alloys, the semilocal permittivities, stiffnesses and e33 moved by 0.2% at most, and the shears' e by under 2%.", "In 8 polar cells VASP, along our DFT code's patterns of shifts, differed on average by 12.6% in the ions' part of ε33, 1.2% in e33 and 0.3% in C33.", "In 12 nitride alloys, the standard deviation between two or three quasi-random arrangements was 0 to 8% in e33, 1 to 12% in d33f and 0 to 5% in ε33."], "phases": {"wurtzite": {"static_permittivity_33": {"r²SCAN+rVV10": 9.28, "r²SCAN": 9.32, "PBEsol": 9.91, "LDA": 9.63}, "static_permittivity_11": {"r²SCAN+rVV10": 7.91, "r²SCAN": 7.93, "PBEsol": 8.43, "LDA": 8.22}, "optical_permittivity_33": {"r²SCAN+rVV10": 4.57, "r²SCAN": 4.56, "PBEsol": 4.98, "LDA": 4.87}, "optical_permittivity_11": {"r²SCAN+rVV10": 4.35, "r²SCAN": 4.34, "PBEsol": 4.73, "LDA": 4.63}, "e33_C_per_m2": {"r²SCAN+rVV10": 1.27, "r²SCAN": 1.23, "PBEsol": 1.32, "LDA": 1.37}, "e31_C_per_m2": {"r²SCAN+rVV10": -0.66, "r²SCAN": -0.63, "PBEsol": -0.68, "LDA": -0.71}, "e15_C_per_m2": {"r²SCAN+rVV10": -0.41, "r²SCAN": -0.39, "PBEsol": -0.43, "LDA": -0.45}, "d33f_pm_per_V": {"r²SCAN+rVV10": 3.19, "r²SCAN": 3.08, "PBEsol": 3.54, "LDA": 3.52}, "e31f_C_per_m2": {"r²SCAN+rVV10": -1.0, "r²SCAN": -0.96, "PBEsol": -1.06, "LDA": -1.11}, "thickness_coupling_kt2_percent": {"r²SCAN+rVV10": 4.7, "r²SCAN": 4.4, "PBEsol": 5.1, "LDA": 5.4}, "C33_GPa": {"r²SCAN+rVV10": 400, "r²SCAN": 398, "PBEsol": 372, "LDA": 391}, "C11_GPa": {"r²SCAN+rVV10": 404, "r²SCAN": 402, "PBEsol": 375, "LDA": 393}, "C12_GPa": {"r²SCAN+rVV10": 152, "r²SCAN": 149, "PBEsol": 146, "LDA": 155}, "C13_GPa": {"r²SCAN+rVV10": 109, "r²SCAN": 107, "PBEsol": 107, "LDA": 113}, "C44_GPa": {"r²SCAN+rVV10": 109, "r²SCAN": 110, "PBEsol": 99, "LDA": 103}, "sound_speed_along_c_km_per_s": {"r²SCAN+rVV10": 10.52, "r²SCAN": 10.5, "PBEsol": 10.21, "LDA": 10.35}, "gap_eV": {"r²SCAN+rVV10": 4.15, "r²SCAN": 4.16, "PBEsol": 3.5, "LDA": 3.74, "HSE06": 4.94}, "lattice_constants_A": {"r²SCAN+rVV10": [3.107, 5.065], "r²SCAN": [3.111, 5.072], "PBEsol": [3.115, 5.078], "LDA": [3.09, 5.039]}, "what_explains_them_in_r²SCAN+rVV10": {"c_over_a": 1.63, "mean_u": 0.3784, "least_and_most_buckling_of_a_column_A": [0.51, 0.67], "volume_per_cation_site_A3": 21.17, "density_g_per_cm3": 3.789, "by_element": {"Al": {"coordination": 4.0, "bond_A": 1.885, "bader_charge_e": 2.5, "born_charge_11_33_e": [2.54, 2.68], "shift_against_N_pm_per_MV_per_cm": 0.2, "shift_against_N_pm_per_percent_of_strain": 0.8}, "In": {"coordination": 4.0, "bond_A": 2.096, "bader_charge_e": 1.55, "born_charge_11_33_e": [2.6, 2.79], "shift_against_N_pm_per_MV_per_cm": 0.26, "shift_against_N_pm_per_percent_of_strain": 1.68}, "N": {"coordination": 3.9, "bond_A": 1.893, "bader_charge_e": -2.42, "born_charge_11_33_e": [-2.55, -2.69]}}, "mean_stress_in_the_plane_GPa": -4.8, "effective_polar_frequency_11_33_per_cm": [671, 616], "ions'_part_of_the_permittivity_33": {"linear": 4.71, "between fields of ±1 MV/cm": 4.71}, "with_the_ions_clamped": {"e33_C_per_m2": -0.53, "C33_GPa": 482}, "ions'_part_of_e33_C_per_m2": {"linear": 1.8, "between strains of ±0.5%": 1.8}}}}, "changes": {"from": "AlN with In on 8.33% of the cation sites, as a (0001) film at 0% biaxial strain", "the wurtzite phase's static permittivity along c": {"r²SCAN+rVV10": -0.18, "r²SCAN": -0.17, "PBEsol": -0.21, "LDA": -0.2, "methods_agree_on_the_sign": "yes"}, "the wurtzite phase's e33, in C/m²": {"r²SCAN+rVV10": -0.17, "r²SCAN": -0.17, "PBEsol": -0.17, "LDA": -0.18, "methods_agree_on_the_sign": "yes"}, "the wurtzite phase's d33 with its plane clamped, in pm/V": {"r²SCAN+rVV10": -0.69, "r²SCAN": -0.68, "PBEsol": -0.78, "LDA": -0.75, "methods_agree_on_the_sign": "yes"}, "the wurtzite phase's thickness coupling kt², in %": {"r²SCAN+rVV10": -1.6, "r²SCAN": -1.5, "PBEsol": -1.6, "LDA": -1.7, "methods_agree_on_the_sign": "yes"}, "the wurtzite phase's C33, in GPa": {"r²SCAN+rVV10": 28, "r²SCAN": 27, "PBEsol": 27, "LDA": 29, "methods_agree_on_the_sign": "yes"}}, "r²SCAN+rVV10_structure_of_the_wurtzite_phase": {"cell_A": [[9.321, 0.0, 0.0], [0.0, 10.763, 0.0], [0.0, 0.0, 10.129]], "fractional_positions": {"Al": "0.9989 0.0016 0.9997; 0.1653 0.2501 0.9997; 0.0011 0.1667 0.2495; 0.1621 0.4160 0.2463; 0.9957 0.9997 0.4993; 0.1619 0.2511 0.4994; 0.9999 0.1668 0.7490; 0.1611 0.4166 0.7548; 0.9984 0.5006 0.9996; 0.1647 0.7498 0.0005; 0.0023 0.6669 0.2494; 0.1628 0.9162 0.2451; 0.9951 0.4990 0.5000; 0.1616 0.7518 0.4991; 0.0011 0.6658 0.7492; 0.1624 0.9161 0.7551; 0.3326 0.0001 0.0000; 0.5007 0.2469 0.0052; 0.3307 0.1691 0.2464; 0.5026 0.4115 0.2463; 0.5047 0.2467 0.4948; 0.3312 0.1646 0.7541; 0.3306 0.5017 0.0058; 0.4985 0.7512 0.9962; 0.3300 0.6721 0.2472; 0.5003 0.9195 0.2454; 0.5027 0.7527 0.5051; 0.3291 0.6724 0.7544; 0.5019 0.9168 0.7550; 0.6683 0.0003 0.9994; 0.8337 0.2494 0.9992; 0.6690 0.1645 0.2493; 0.8363 0.4122 0.2499; 0.6720 0.9982 0.4991; 0.8336 0.2487 0.4988; 0.6684 0.1619 0.7487; 0.8374 0.4154 0.7503; 0.6698 0.4986 0.0015; 0.8366 0.7519 0.9958; 0.8369 0.9198 0.2488; 0.6745 0.4981 0.5021; 0.8361 0.7510 0.5047; 0.6701 0.6693 0.7499; 0.8352 0.9175 0.7500", "In": "0.3325 0.0001 0.5001; 0.5008 0.4133 0.7546; 0.3318 0.5014 0.4946; 0.6670 0.6684 0.2517", "N": "0.0002 0.0034 0.1866; 0.1648 0.2507 0.1860; 0.9989 0.1646 0.4390; 0.1469 0.4101 0.4309; 0.0003 0.0011 0.6885; 0.1671 0.2507 0.6896; 0.9999 0.1670 0.9370; 0.1653 0.4168 0.9429; 0.9976 0.5012 0.1870; 0.1645 0.7499 0.1866; 0.9981 0.6644 0.4392; 0.1479 0.9110 0.4307; 0.9998 0.4995 0.6885; 0.1643 0.7530 0.6883; 0.0008 0.6657 0.9366; 0.1645 0.9164 0.9426; 0.3310 0.0018 0.1905; 0.5010 0.2447 0.1906; 0.3313 0.1843 0.4314; 0.5194 0.4100 0.4343; 0.3312 0.9971 0.7092; 0.4993 0.2308 0.6810; 0.3332 0.1681 0.9417; 0.4988 0.4158 0.9621; 0.3327 0.5012 0.1962; 0.4851 0.7588 0.1795; 0.3339 0.6875 0.4330; 0.5179 0.9106 0.4315; 0.3161 0.5093 0.7017; 0.4989 0.7508 0.6938; 0.3315 0.6674 0.9413; 0.5014 0.9183 0.9411; 0.6690 0.9996 0.1867; 0.8351 0.2473 0.1880; 0.6703 0.1628 0.4373; 0.8343 0.4139 0.4377; 0.6681 0.9965 0.6883; 0.8327 0.2491 0.6882; 0.6666 0.1669 0.9378; 0.8342 0.4153 0.9377; 0.6705 0.4847 0.1849; 0.8503 0.7592 0.1814; 0.6684 0.6659 0.4598; 0.8342 0.9146 0.4380; 0.6831 0.5063 0.6871; 0.8369 0.7524 0.6922; 0.6675 0.6664 0.9406; 0.8339 0.9184 0.9370"}}, "run_times": ["one phase's search with PET-MAD, and its r²SCAN+rVV10 relaxations in our DFT code (96 atoms): 124 s on 4 vCPUs (AMD EPYC).", "one phase's search with PET-MAD, and its r²SCAN+rVV10 relaxations in our DFT code (96 atoms): 125 s on 8 vCPUs (AMD EPYC).", "one phase's r²SCAN+rVV10 relaxations in our DFT code as a clamped film, with starts and steps from PET-MAD (96 atoms): 136 s on 8 vCPUs (AMD EPYC).", "r²SCAN+rVV10 relaxations and responses to fields and strains, for 1 phase, in our DFT code (96 atoms): 46 s on one H200.", "the phases relaxed again in r²SCAN, in our DFT code, with steps from PET-MAD (96 atoms): 94 s on 8 vCPUs (AMD EPYC).", "r²SCAN relaxations and responses to fields and strains, for 1 phase, in our DFT code (96 atoms): 31 s on one H200.", "the phases relaxed again in PBEsol, in our DFT code, with steps from PET-MAD (96 atoms): 33 s on 8 vCPUs (AMD EPYC).", "PBEsol relaxations and responses to fields and strains, for 1 phase, in our DFT code (96 atoms): 32 s on one H200.", "the phases relaxed again in LDA, in our DFT code, with steps from PET-MAD (96 atoms): 60 s on 8 vCPUs (AMD EPYC).", "LDA relaxations and responses to fields and strains, for 1 phase, in our DFT code (96 atoms): 23 s on one H200.", "HSE06 single points in our DFT code, with a search for lower electronic states (96 atoms): 9 s on one H200."]}